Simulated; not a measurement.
{"formula": "ScZrNi2Sn2", "space_group": "R3m", "property": "plasma frequency and Fermi velocity", "method": {"name": "r²SCAN", "program": "The DFT code and BoltzTraP2 26.3.1", "known_error": "In our tests on 28 metals, its plasma frequencies missed the measured ones by 13% in the median and were mostly too high, most of all in the magnets Fe and FeSn, at 1.7 and 2.6 times the measured."}, "notes": ["BoltzTraP2 interpolated the bands from 512 irreducible k-points. The sums over the Fermi surface are at 300 K, without spin–orbit coupling. The plasma frequency is Drude's, unscreened. All electrons are taken to have one mean free path λ, which isn't calculated. Correlations that make electrons heavier are left out."], "structure": {"cell": {"a": 4.327, "c": 21.285}, "sites": [["Sc", "3a", 0, 0, 0], ["Zr", "3a", 0, 0, 0.4975], ["Ni", "3a", 0, 0, 0.125], ["Ni", "3a", 0, 0, 0.6221], ["Sn", "3a", 0, 0, 0.2492], ["Sn", "3a", 0, 0, 0.7481]], "relaxed_in": "r²SCAN", "starting_structure": "a calculated one from the Materials Project"}, "values": {"plasma_frequency_eV": 2.61, "rms_fermi_velocity_1e5_m_per_s": 2.97, "resistivity_times_mean_free_path_1e-16_ohm_m2": 23.0, "lowest_plasma_frequency_eV": 2.23, "highest_plasma_frequency_eV": 2.78, "resistivity_times_mean_free_path_along_best_axis_1e-16_ohm_m2": 19.9, "resistivity_times_mean_free_path_along_worst_axis_1e-16_ohm_m2": 33.5}, "ground_state": {"method": "r²SCAN", "program": "dft", "energy_above_hull_meV_per_atom": 9, "magnetic_order": "none"}, "notes_on_the_results": {"notes": ["The plasma frequency is 2.78 eV in the ab plane and 2.23 along c, with a root mean square of 2.61. On their own k-mesh, these sums have 0.57 states per eV and atom at the Fermi level.", "The resistivity times λ is 19.9 × 10⁻¹⁶ Ω m² in the ab plane and 33.5 along c, with a harmonic mean of 23.0."]}, "run_times": {"this_property": ["r²SCAN single point with band energies, 2 runs (6 atoms, 500 k-points): 18 s (bands at 88 k-points) and 22 s (bands at 213 k-points) on 4 vCPUs (AMD EPYC).", "r²SCAN single point with band energies, 3 runs (6 atoms, 500 k-points): from 11 s (bands at 512 k-points) to 14 s (bands at 320 k-points) on 16 vCPUs (AMD EPYC), summing to 37 s.", "BoltzTraP2, band interpolation and Boltzmann transport, 3 runs (6 atoms, 5 bands): from 4 s (88 irreducible k-points) to 5 s (512 irreducible k-points) on 4 vCPUs (AMD EPYC), summing to 13 s.", "Together these used 13 vCPU-minutes."]}}